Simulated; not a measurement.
{"formula": "AgInF4", "space_group": "Cmmm", "property": "electronic permittivity and Born charges", "method": {"name": "HSE06 perturbation theory, with the ions held, on the structure from r²SCAN", "program": "dft", "known_error": "In our tests of HSE06 on 19 crystals without moments, the electronic permittivity was typically 2% from the measured one, and at worst 35% too low."}, "notes": ["The indices and the reflectance, at normal incidence, hold well below the gap and above the vibrations, and the polarisability is by Clausius and Mossotti's relation. A single permittivity is a mean over directions, and the single index and the reflectance follow from the mean electronic permittivity. The principal indices are listed lowest first, and the birefringence is their spread.", "Tensors have x along a and y in the plane of a and b, and a Born tensor is that of the atom at its site's listed position, with a row for each direction of the field. An element's sites are numbered in the structure's order.", "The structure's stability wasn't tested in HSE06.", "The remaining notes are on the crystal's structure and ground state.", "r²SCAN puts Cu's and Ag's filled d levels too high, so such a compound's gap is typically 1 to 2 eV too narrow, and can close."], "caution": "Some of these results are doubtful; see the notes after them.", "structure": {"cell": {"a": 7.474, "b": 7.681, "c": 3.363}, "sites": [["Ag", "2a", 0, 0, 0], ["In", "2c", 0.5, 0, 0.5], ["F", "4h", 0.2296, 0, 0.5], ["F", "4i", 0, 0.3277, 0]], "relaxed_in": "r²SCAN", "starting_structure": "a calculated one from the Alexandria database"}, "values": {"electronic_permittivity": 2.33, "refractive_index": 1.53, "principal_refractive_indices": [1.479, 1.548, 1.552], "birefringence": 0.073, "reflectance_below_the_gap": 0.043, "electronic_polarisability_Å3_per_formula_unit": 7.08, "electronic_permittivity_tensor": [[2.41, 0, 0], [0, 2.19, 0], [0, 0, 2.4]], "born_charges_e": [{"site": "Ag", "mean": 1.36, "tensor": [[1.47, 0, 0], [0, 1.26, 0], [0, 0, 1.33]]}, {"site": "In", "mean": 3.15, "tensor": [[3.26, 0, 0], [0, 2.62, 0], [0, 0, 3.56]]}, {"site": "F1", "mean": -1.1, "tensor": [[-1.66, 0, 0], [0, -0.63, 0], [0, 0, -1.02]]}, {"site": "F2", "mean": -1.15, "tensor": [[-0.71, 0, 0], [0, -1.32, 0], [0, 0, -1.42]]}]}, "ground_state": {"method": "r²SCAN", "program": "dft", "energy_above_hull_meV_per_atom": 60, "magnetic_order": "none"}, "notes_on_the_results": {"notes": ["Where the gap without exact exchange is narrow or closed, as it is here, HSE06's electronic permittivity can be far off.", "The remaining notes are on the crystal's structure and ground state.", "Another structure of this formula, one from OQMD in space group P2_1/c, lies 41 meV per atom below the crystal."]}, "run_times": {"this_property": ["HSE06 single point (6 atoms, 80 k-points): 9 s on 16 vCPUs (Intel Xeon).", "HSE06 DFPT permittivity and Born charges with their ground state (6 atoms, 80 k-points, further k-points of its own for the field's response): 70 s on 16 vCPUs (Intel Xeon).", "Together these used 21 vCPU-minutes."]}}